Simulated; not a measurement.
{"formula": "BiGaTe", "space_group": "Pm", "property": "spin–orbit splittings at the band edges", "method": {"name": "r²SCAN with spin–orbit coupling", "program": "dft", "known_error": "In our tests on 11 semiconductors with no atom heavier than tellurium, r²SCAN's split-off energies were typically 5% under the measured ones (in Carrier and Wei, arXiv:cond-mat/0403409), while its gaps are usually too narrow, and its spin splittings have had only one test against measurement (Sakano et al., arXiv:1205.3005)."}, "notes": ["The bands, and so the gap, were made self-consistent with spin–orbit coupling, with no atom moved.", "Coordinates of k are in the reciprocal axes of the conventional cell.", "The remaining notes are on the crystal's structure and ground state.", "The ground state's two gaps alone don't show whether spin–orbit coupling has inverted the bands.", "Without spin–orbit coupling, the gap in r²SCAN+rVV10 of a compound of Pb, Bi or Po can be far wider than the real one, as it is in PbTe and Bi₂Te₃.", "With spin–orbit coupling a gap in r²SCAN+rVV10 is usually too narrow, unless the bands are inverted, so it needn't be nearer the real one than the gap without."], "caution": "Some of these results are doubtful; see the notes after them.", "structure": {"cell": {"a": 6.856, "b": 4.163, "c": 7.632, "beta": 106.73}, "sites": [["Bi", "1a", 0, 0, 0], ["Bi", "1b", 0.3189, 0.5, 0.0157], ["Ga", "1a", 0.0438, 0, 0.3646], ["Ga", "1b", 0.5022, 0.5, 0.3856], ["Te", "1a", 0.4261, 0, 0.5795], ["Te", "1b", 0.9066, 0.5, 0.5156]], "relaxed_in": "r²SCAN+rVV10", "starting_structure": "a calculated one from the Alexandria database"}, "values": {"r²SCAN_gap_without_the_coupling_eV": 1.03, "r²SCAN_gap_with_the_coupling_eV": 0.48, "valence_top_at": "near k = (0.5, 0.02, 0)", "conduction_bottom_at": "near k = (0.54, 0, −0.21)", "valence_spin_splitting_meV": 120, "valence_spin_splitting_coefficient_α_eV_Å": 2.2, "conduction_spin_splitting_meV": 210}, "ground_state": {"method": "r²SCAN+rVV10", "program": "dft", "energy_above_hull_meV_per_atom": 50, "magnetic_order": "none"}, "notes_on_the_results": {"notes": ["In so narrow a gap the coupling may have inverted the bands, which this calculation doesn't check.", "Without the coupling, the valence edge at the zone-boundary point k = (0.5, 0, 0) has three levels within 789 meV. With it, the second pair of levels there lies 481 meV lower than the first, and the third 1.50 eV lower. The closest fit to one threefold level has a split-off energy of 1.12 eV. That doesn't count as a value, since levels so far apart may be unrelated, and fit by chance.", "Without the coupling, the conduction edge isn't a threefold level that lies clear of the other bands, so it gets no split-off energy.", "Spins at the valence edge: the band's two branches lie 123 meV apart. The edge lies 0.031 Å⁻¹ from the zone-boundary point k = (0.5, 0, 0), where time reversal makes them meet, and 34 meV higher than the band there. Near that point they part by 2αk, with a linear coefficient α of 2.17 eV Å along [0 1 0] and next to nothing across it. The spins keep mostly to one axis, roughly along [3 0 2]. Their component along it makes up 100% of their squared length, with each direction of k weighted by its splitting squared. Rashba's pattern makes up 52% of the spins' squared length, with the same weights.", "Spins at the conduction edge: the band's two branches lie 209 meV apart. The edge lies 0.172 Å⁻¹ from the zone-boundary point k = (0.5, 0, 0), where time reversal makes them meet, and 216 meV lower than the band there. That is more than the splitting, so the edge has been moved by something else, and no linear coefficient describes it. Close to that point the band's branches part by 2αk, with α of 1.53 eV Å roughly along [1 0 −3], 1.43 along [0 1 0], and next to nothing at right angles to both, which doesn't count as the edge's."]}, "run_times": {"this_property": ["r²SCAN single point, 2 runs (6 atoms): 10 s (50 k-points) and 20 s (180 k-points) on 4 vCPUs (AMD EPYC).", "r²SCAN single point with band energies, 4 runs (6 atoms, 50 k-points): from 11 s (bands at 11 k-points) to 31 s (bands at 113 k-points) on 4 vCPUs (AMD EPYC), summing to 79 s.", "r²SCAN+SOC single point with band energies (6 atoms, 50 k-points, with a search for the band edges over many further k-points): 38 s on 16 vCPUs (AMD EPYC).", "Together these used 17 vCPU-minutes."]}}